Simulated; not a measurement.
{"formula": "Na5H7Se4O18", "space_group": "P-1", "property": "orbital make-up of the electronic states", "method": {"name": "r²SCAN, with Löwdin's projections of the states", "program": "our DFT code", "known_error": "In our tests on 61 crystals, our DFT code and VASP agreed within 0.05 eV on a centre and 1 point on a share nine times in ten, but another choice of orbitals often changes a share by 10 to 60% of itself, and typically moves a centre by 0.1 eV, or by 0.3 for an early metal's d and 0.7 for a metal's p."}, "notes": ["Our DFT code projects the states on free atoms' orbitals, made orthogonal by Löwdin's method, and our own script averages over energy, so counts and shares are approximate.", "A shell's centre is the mean energy of the middle 80% of its filled states, over all its element's atoms, and its marks are the means around their 10% and 90% points. Its count includes its share of the bonds, so a formally empty shell has one too.", "What a shell has below the lowest energy that is counted, as in the 2s bands of N, O and F, is left out, so its count can be short.", "Energies are from the valence-band top, and states are counted down to −12 eV. A shell may have gaps between its marks, so its centre is a mean and needn't be a level. Weight in a distant band can pull a mark far out, and the centre too.", "The shares of the highest filled and the lowest empty state are means over any states that are degenerate with them. Those within 0.3 eV can differ, since a flatter band nearby can outweigh that state.", "These states are calculated without spin–orbit coupling, which would split Se 4p.", "The remaining notes are on the crystal's structure and ground state.", "The gap in r²SCAN is typically 20 to 30% too narrow, by our tests."], "caution": "Some of these results are doubtful; see the notes after them.", "structure": {"cell": {"a": 5.935, "b": 7.256, "c": 9.869, "alpha": 102.67, "beta": 98.87, "gamma": 100.46}, "sites": [["Na", "1a", 0, 0, 0], ["Na", "2i", 0.1325, 0.169, 0.397], ["Na", "2i", 0.3433, 0.2588, 0.8053], ["H", "1f", 0.5, 0, 0.5], ["H", "2i", -0.0482, 0.3278, 0.9175], ["H", "2i", 0.1478, 0.395, 0.0542], ["H", "2i", 0.2803, 0.5546, 0.6201], ["Se", "2i", 0.2493, 0.6885, 0.3724], ["Se", "2i", 0.413, 0.7976, 0.825], ["O", "2i", 0.0528, 0.8178, 0.3962], ["O", "2i", 0.0951, 0.3, 0.9631], ["O", "2i", 0.2194, 0.915, 0.7725], ["O", "2i", 0.2264, 0.5124, 0.4514], ["O", "2i", 0.2575, 0.6094, 0.2055], ["O", "2i", 0.3074, 0.5585, 0.7242], ["O", "2i", 0.3307, 0.1253, 0.2073], ["O", "2i", 0.4147, 0.7753, 0.9842], ["O", "2i", 0.4842, 0.1616, 0.5552]], "relaxed_in": "r²SCAN", "starting_structure": "a measured one from the Crystallography Open Database"}, "values": {"filled_shells": {"H 1s": {"electrons_per_atom": 0.4, "centre_eV": -6.47, "lower_mark_eV": -9.3, "upper_mark_eV": -3.4}, "Se 4p": {"electrons_per_atom": 1.4, "centre_eV": -5.11, "lower_mark_eV": -6.8, "upper_mark_eV": -3.2}, "O 2p": {"electrons_per_atom": 4.9, "centre_eV": -2.16, "lower_mark_eV": -6.1, "upper_mark_eV": -0.4}}, "shares_within_0.3_eV_of_the_valence_band_top_percent": {"O 2p": 99, "the rest": 1}, "shares_within_0.3_eV_of_the_conduction_band_bottom_percent": {"O 2p": 30, "H 1s": 3, "the rest": 66}, "shares_of_the_highest_filled_state_percent": {"O 2p": 99, "the rest": 1}, "shares_of_the_lowest_empty_state_percent": {"O 2p": 27, "H 1s": 3, "the rest": 69}}, "ground_state": {"method": "r²SCAN", "program": "our DFT code", "energy_above_hull_meV_per_atom": 0, "magnetic_order": "none"}, "notes_on_the_results": {"notes": ["The rest of the states lies in shells that aren't named, such as most elements' outer s, or in no orbital, as between the atoms. At the conduction-band bottom it is so large that the named shells are a poor description. Most metals' empty p shells aren't projected on, so their neighbours' counts and shares take in part of that weight."]}, "run_times": {"this_property": ["Our DFT code, r²SCAN single point with density of states (34 atoms, 60 k-points, 480-point k-mesh for the density of states): 93 s on 16 vCPUs (AMD EPYC)."]}}